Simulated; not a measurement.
{"subject": "A step of wet etching: the Si–Si bond of SiH₂(SiH₃)–SiH₃, attacked in water by F⁻, with 4 further water molecules", "context": "The cluster is a free molecule that stands for one site of silicon, with no lattice to hold it. The etchant is met in ammonium fluoride and buffered HF. Clusters and etchants are crossed systematically, so this needn't be a workable etch, and one step's rate isn't a film's etch rate.", "cluster_smiles": "[SiH3][SiH2:1][SiH3:2]", "etchant_smiles": "[F-:3]", "numbered_atoms": "1 is the centre, 2 leaves it, and 3 or an atom like it attacks. Protons on N, O, S and halogens are free to move, so the names are of the starting forms.", "total_charge": -1, "method": {"search": "A learned potential (OrbMol-v2), with a correction for the solvent that we fitted to DFT, searched at random for the complexes, intermediates and saddles, with protons passing directly or by way of the other molecules. It kept only paths on which the named etchant breaks the named bond, though a water may bind the centre too, and which leave the cluster's other bonds whole. So an attack by another of the molecules, on another bond or on a capping group may be faster. Most of that search ran on a quicker network that we taught to copy the potential, which then refined the lowest. All structures are closed shells, so no path by way of radicals, or of the solid's own electrons and holes, was searched.", "structures_and_vibrations": "B3LYP-D4 in PySCF, in a C-PCM continuum of water with SMD's radii (but at least 2 Å for metals), then converged the lowest candidates, followed each saddle downhill to both its ends by relaxations in short steps, and gave the vibrations, by differences of its forces. Its basis is def2-SVP on H to F, and def2-TZVP on heavier atoms without the main groups' f functions, with diffuse functions on N, chalcogens and halogens. Every structure, vibration and energy here is from DFT or beyond. ", "energies": "Final energies are single points by PySCF, in the def2-TZVPD basis with density fitting, in SMD's continuum of water at 25 °C, with SMD18's radii for Br and I and at least 2 Å for each metal. Elements past Kr have def2's scalar-relativistic core potentials, and there is no other relativity, no spin–orbit coupling and no counterpoise correction. The second continuum is C-PCM, with 1.2 times the van der Waals radii (1.32 Å for H, and at least 2.4 Å for metals) and no surface tensions. The values in a vacuum are on the same structures. There most ions with two or more negative charges don't bind their last electrons, which only the basis holds in. CCSD(T) is a composite estimate of its basis limit in a vacuum, with ωB97M-V's solvation energy added: Hartree–Fock in quadruple zeta, MP2's correlation extrapolated from triple and quadruple zeta (both by PySCF), and Psi4's DLPNO-CCSD(T) less its local MP2 in triple zeta, with its normal cut-offs, but for a tight one on pairs and looser ones on triples. The bases are jun-cc-pV(n+d)Z for H, B to F and Al to Cl, cc-pwCVnZ for the d block, and aug-cc-pwCVnZ less its highest diffuse shell for the heavier p block, with core potentials from Cu on. The d block's outer cores and the heavier p block's d shells are correlated, and other cores are frozen. On 14 small reactions of ours, the local approximation was 0.014 eV (0.6% of their mean size) from canonical CCSD(T) on average, and at most 0.04 eV (3%), and bound every complex a little too weakly.", "charges_and_bond_orders": "Charges, Wiberg's bond orders (both in intrinsic atomic orbitals) and frontier levels are ωB97M-V's in SMD. Atoms are numbered by their lines in that point's own structure, and angles are in degrees.", "free_energies": "A free energy adds to each method's energy the zero-point and thermal terms of a rigid rotor and harmonic oscillator, with Grimme's free-rotor entropy for soft modes, at 1 mol/L. Each state is the lowest arrangement that was found for it, with no symmetry number or entropy of conformers, so values are for one bond. Changes of conformer and of hydrogen bonds, the moves of protons away from an intermediate's centre or within the reactants' and products' complexes, and a metal's uptake of water are all taken to be fast.", "barriers_and_rates": "The barrier is the largest rise in free energy along the path, from the separate reactants, their complex, or any intermediate that is reached before that rise's top. B3LYP-D4, with estimated thermal terms, judges which minima off the path are so reached. But where such a minimum seemed deep enough to raise the barrier, and its way in lay within about 30 kJ/mol of that top, ωB97M-V at 25 °C settles it for all methods. Every method's barrier is along the path that is lowest by ωB97M-V, which needn't be its own lowest. Rates are Eyring's, with no tunnelling or recrossing. The continuum is that of pure water at 25 °C at every temperature, which is a rough stand-in for a hot or concentrated bath, and its own entropy is counted in the energy. Bringing molecules together costs a gas's entropy here, so a barrier from the separate reactants probably grows too fast with temperature, by roughly 15 kJ/mol in 100 K, and these rates give no reliable activation energy."}, "known_errors": "These calculations missed their check against measurements, in every method. On 31 measured rates of molecules in water, ωB97M-V's barriers are 13 kJ/mol (17%) off on average, which is over a hundredfold in rate. It orders 49 of 53 clearly different pairs of molecules' rates rightly, but its differences are about as far off as the measured ones are large. Against 19 etch rates of Si, Ge and their compounds, each taken as one site's barrier, it's 27 kJ/mol (30%) off, and orders only 16 of 21 clear pairs rightly, so it doesn't predict selectivities. Its 22 activation energies are 30 kJ/mol (51%) too low on average. No molecule tested an oxidation, fluoride's attack on Si, or any bond of Si or Ge but Si–O, and nothing tested HfO₂, ZrO₂, a low-k film or any III–V compound but AlN. For Si–Si and Si–H bonds, ωB97M-V's barriers are 4 kJ/mol (5%) off on average against five etch rates of silicon, in baths with no oxidant. In our own tests, three new searches in place of the one, with an earlier and less thorough way of following them up, moved 102 barriers by 4 kJ/mol (6%) on average, 13 of them by over 10, and by at most 26. Converging and vibrating the structures again in a triple-zeta basis on every atom moved 21 smaller cases' barriers by 1.2 kJ/mol (1.4%) on average, and by at most 4. The forces leave out the grid's response. Adding it, on a finer grid, moved 34 structures' free energies by 0.3 kJ/mol on average (0.4% of a typical barrier), and by at most 3.", "separate_reactants": {"about": "The zero of every level is the cluster alone at 1 mol/L, and the etchant together with its waters at 1 mol/L, each in the continuum. The etchant's waters are arranged as in a further search, for forms with fewer hydrogen bonds, whose softer vibrations lower the free energy. ", "cluster": {"centre": "Si2", "centre's_charge": 0.2, "centre's_neighbours": [{"atoms": "Si2–Si3", "group": "SiH₃, which leaves", "length_ang": 2.348, "bond_order": 1.01, "charge": 0.4}, {"atoms": "Si2–Si1", "group": "SiH₃", "length_ang": 2.347, "bond_order": 1.01, "charge": 0.4, "angle_from_the_leaving_atom": 111}, {"atoms": "Si2–H7", "group": "H", "length_ang": 1.489, "bond_order": 0.96, "charge": -0.11, "angle_from_the_leaving_atom": 110}, {"atoms": "Si2–H8", "group": "H", "length_ang": 1.489, "bond_order": 0.96, "charge": -0.11, "angle_from_the_leaving_atom": 110}], "highest_filled_eV": -9.796, "lowest_empty_eV": 1.121}, "etchant_with_its_waters": {"molecules": "F⁻ + 4 H₂O", "highest_filled_eV": -11.175, "imaginary_modes_counted_as_real_per_cm": ["52i", "10i"]}}, "mechanism": "associative: the centre takes a new group, and the bond breaks afterwards", "lowest_path_found": [{"point": "the reactants' complex", "molecules": "Si₃H₈ + F⁻ + 4 H₂O", "free_energy_at_25_C_kJ_per_mol": {"ωB97M-V": 45.9, "PBE0-D3(BJ)": 49.6, "r²SCAN-D4": 44.8, "LC-ωPBE-D3(BJ)": 51.0, "CCSD(T)": 52.0, "ωB97M-V in C-PCM": 48.1}, "energy_without_thermal_terms_by_ωB97M-V_kJ_per_mol": -27.8, "centre": "Si2", "centre's_charge": 0.21, "centre's_neighbours": [{"atoms": "Si2–Si3", "group": "SiH₃, which leaves", "length_ang": 2.347, "bond_order": 1.0, "charge": 0.41}, {"atoms": "Si2–Si1", "group": "SiH₃", "length_ang": 2.346, "bond_order": 1.0, "charge": 0.41, "angle_from_the_leaving_atom": 112}, {"atoms": "Si2–H12", "group": "H", "length_ang": 1.486, "bond_order": 0.96, "charge": -0.11, "angle_from_the_leaving_atom": 111}, {"atoms": "Si2–H13", "group": "H", "length_ang": 1.496, "bond_order": 0.94, "charge": -0.14, "angle_from_the_leaving_atom": 108}]}, {"point": "saddle 1", "what": "Between the two ends of its descents, Si2–F4 forms.", "unstable_mode_per_cm": "98i", "that_mode_mostly_changes": ["Si2–F4"], "free_energy_at_25_C_kJ_per_mol": {"ωB97M-V": 80.1, "PBE0-D3(BJ)": 82.7, "r²SCAN-D4": 79.6, "LC-ωPBE-D3(BJ)": 88.9, "CCSD(T)": 92.7, "ωB97M-V in C-PCM": 72.7}, "energy_without_thermal_terms_by_ωB97M-V_kJ_per_mol": 6.1, "centre": "Si2", "centre's_charge": 0.37, "centre's_neighbours": [{"atoms": "Si2–Si3", "group": "SiH₃, which leaves", "length_ang": 2.396, "bond_order": 0.91, "charge": 0.27}, {"atoms": "Si2–Si1", "group": "SiH₃", "length_ang": 2.34, "bond_order": 0.98, "charge": 0.38, "angle_from_the_leaving_atom": 101}, {"atoms": "Si2–F4", "group": "F", "length_ang": 2.202, "bond_order": 0.15, "charge": -0.73, "hydrogen_bonds_accepted": 1, "angle_from_the_leaving_atom": 179}, {"atoms": "Si2–H12", "group": "H", "length_ang": 1.486, "bond_order": 0.93, "charge": -0.14, "angle_from_the_leaving_atom": 99}, {"atoms": "Si2–H13", "group": "H", "length_ang": 1.486, "bond_order": 0.94, "charge": -0.14, "angle_from_the_leaving_atom": 99}]}, {"point": "intermediate 1", "what": "an adduct", "molecules": "Si₃H₈F⁻ + 4 H₂O", "free_energy_at_25_C_kJ_per_mol": {"ωB97M-V": 67.1, "PBE0-D3(BJ)": 70.4, "r²SCAN-D4": 66.5, "LC-ωPBE-D3(BJ)": 77.7, "CCSD(T)": 79.5, "ωB97M-V in C-PCM": 60.3}, "energy_without_thermal_terms_by_ωB97M-V_kJ_per_mol": -9.6, "centre": "Si2", "centre's_charge": 0.42, "centre's_neighbours": [{"atoms": "Si2–Si3", "group": "SiH₃, which leaves", "length_ang": 2.344, "bond_order": 0.98, "charge": 0.34}, {"atoms": "Si2–Si1", "group": "SiH₃", "length_ang": 2.344, "bond_order": 0.98, "charge": 0.34, "angle_from_the_leaving_atom": 119}, {"atoms": "Si2–F4", "group": "F", "length_ang": 1.9, "bond_order": 0.27, "charge": -0.69, "hydrogen_bonds_accepted": 1, "angle_from_the_leaving_atom": 92}, {"atoms": "Si2–H12", "group": "H", "length_ang": 1.576, "bond_order": 0.76, "charge": -0.28, "angle_from_the_leaving_atom": 88}, {"atoms": "Si2–H13", "group": "H", "length_ang": 1.494, "bond_order": 0.92, "charge": -0.16, "angle_from_the_leaving_atom": 121}], "imaginary_modes_counted_as_real_per_cm": ["22i"]}, {"point": "saddle 2", "what": "Between the two ends of its descents, Si2–O6 forms and Si2–Si3 breaks.", "unstable_mode_per_cm": "72i", "that_mode_mostly_changes": ["Si2–O6", "Si2–Si3"], "free_energy_at_25_C_kJ_per_mol": {"ωB97M-V": 116.7, "PBE0-D3(BJ)": 127.4, "r²SCAN-D4": 127.7, "LC-ωPBE-D3(BJ)": 140.9, "CCSD(T)": 127.9, "ωB97M-V in C-PCM": 116.5}, "energy_without_thermal_terms_by_ωB97M-V_kJ_per_mol": 56.6, "centre": "Si2", "centre's_charge": 0.88, "centre's_neighbours": [{"atoms": "Si2–Si3", "group": "SiH₃, which leaves", "length_ang": 3.943, "bond_order": 0.03, "charge": -0.26}, {"atoms": "Si2–Si1", "group": "SiH₃", "length_ang": 2.351, "bond_order": 0.98, "charge": 0.34, "angle_from_the_leaving_atom": 65}, {"atoms": "Si2–F4", "group": "F", "length_ang": 1.659, "bond_order": 0.57, "charge": -0.59, "hydrogen_bonds_accepted": 1, "angle_from_the_leaving_atom": 140}, {"atoms": "Si2–O6", "group": "OH₂", "length_ang": 3.448, "bond_order": 0, "charge": -0.84, "hydrogen_bonds_accepted": 0, "angle_from_the_leaving_atom": 54}, {"atoms": "Si2–H12", "group": "H", "length_ang": 1.476, "bond_order": 0.93, "charge": -0.15, "angle_from_the_leaving_atom": 56}, {"atoms": "Si2–H13", "group": "H", "length_ang": 1.481, "bond_order": 0.93, "charge": -0.15, "angle_from_the_leaving_atom": 115}]}, {"point": "intermediate 2", "what": "an intermediate with the bond broken and a new group on the centre", "molecules": "Si₂H₇OF + SiH₃⁻ + 3 H₂O", "free_energy_at_25_C_kJ_per_mol": {"ωB97M-V": 102.4, "PBE0-D3(BJ)": 115.6, "r²SCAN-D4": 111.6, "LC-ωPBE-D3(BJ)": 129.1, "CCSD(T)": 119.1, "ωB97M-V in C-PCM": 90.8}, "energy_without_thermal_terms_by_ωB97M-V_kJ_per_mol": 31.1, "centre": "Si2", "centre's_charge": 0.9, "centre's_neighbours": [{"atoms": "Si2–Si3", "group": "SiH₃, which leaves", "length_ang": 4.336, "bond_order": 0, "charge": -0.29}, {"atoms": "Si2–Si1", "group": "SiH₃", "length_ang": 2.347, "bond_order": 0.97, "charge": 0.33, "angle_from_the_leaving_atom": 66}, {"atoms": "Si2–F4", "group": "F", "length_ang": 1.696, "bond_order": 0.5, "charge": -0.65, "hydrogen_bonds_accepted": 0, "angle_from_the_leaving_atom": 97}, {"atoms": "Si2–O8", "group": "OH₂", "length_ang": 2.269, "bond_order": 0.23, "charge": -0.76, "hydrogen_bonds_accepted": 0, "angle_from_the_leaving_atom": 84}, {"atoms": "Si2–H12", "group": "H", "length_ang": 1.48, "bond_order": 0.91, "charge": -0.17, "angle_from_the_leaving_atom": 164}, {"atoms": "Si2–H13", "group": "H", "length_ang": 1.476, "bond_order": 0.92, "charge": -0.17, "angle_from_the_leaving_atom": 56}], "imaginary_modes_counted_as_real_per_cm": ["2i"]}, {"point": "saddle 3", "what": "Between the two ends of its descents, H19 moves from O6 to Si3 and H23 moves from O8 to O6.", "unstable_mode_per_cm": "1227i", "that_mode_mostly_changes": ["O6–H19", "Si3–H19"], "free_energy_at_25_C_kJ_per_mol": {"ωB97M-V": 120.2, "PBE0-D3(BJ)": 125.3, "r²SCAN-D4": 113.2, "LC-ωPBE-D3(BJ)": 138.6, "CCSD(T)": 139.0, "ωB97M-V in C-PCM": 106.5}, "energy_without_thermal_terms_by_ωB97M-V_kJ_per_mol": 55.4, "centre": "Si2", "centre's_charge": 0.9, "centre's_neighbours": [{"atoms": "Si2–Si3", "group": "SiH₃, which leaves", "length_ang": 4.307, "bond_order": 0, "charge": 0.01}, {"atoms": "Si2–Si1", "group": "SiH₃", "length_ang": 2.354, "bond_order": 0.96, "charge": 0.32, "angle_from_the_leaving_atom": 67}, {"atoms": "Si2–F4", "group": "F", "length_ang": 1.722, "bond_order": 0.47, "charge": -0.67, "hydrogen_bonds_accepted": 0, "angle_from_the_leaving_atom": 101}, {"atoms": "Si2–O8", "group": "OH₂", "length_ang": 2.095, "bond_order": 0.31, "charge": -0.76, "hydrogen_bonds_accepted": 0, "angle_from_the_leaving_atom": 81}, {"atoms": "Si2–H12", "group": "H", "length_ang": 1.482, "bond_order": 0.91, "charge": -0.18, "angle_from_the_leaving_atom": 163}, {"atoms": "Si2–H13", "group": "H", "length_ang": 1.479, "bond_order": 0.91, "charge": -0.18, "angle_from_the_leaving_atom": 54}], "other_changing_bonds": [{"atoms": "Si3–H19", "length_ang": 1.827, "bond_order": 0.58}, {"atoms": "O6–H19", "length_ang": 1.264, "bond_order": 0.38}], "other_imaginary_modes_counted_as_real_per_cm": ["11i"]}, {"point": "the products' complex", "molecules": "Si₂H₆OF⁻ + SiH₄ + 3 H₂O", "free_energy_at_25_C_kJ_per_mol": {"ωB97M-V": -13.9, "PBE0-D3(BJ)": 11.4, "r²SCAN-D4": -1.7, "LC-ωPBE-D3(BJ)": 4.2, "CCSD(T)": -0.2, "ωB97M-V in C-PCM": -21.8}, "energy_without_thermal_terms_by_ωB97M-V_kJ_per_mol": -85.1, "centre": "Si2", "centre's_charge": 0.93, "centre's_neighbours": [{"atoms": "Si2–Si3", "group": "SiH₄, which leaves", "length_ang": 4.092, "bond_order": 0, "charge": 0.57}, {"atoms": "Si2–Si1", "group": "SiH₃", "length_ang": 2.358, "bond_order": 0.94, "charge": 0.29}, {"atoms": "Si2–F4", "group": "F", "length_ang": 1.781, "bond_order": 0.41, "charge": -0.7, "hydrogen_bonds_accepted": 0}, {"atoms": "Si2–O8", "group": "OH", "length_ang": 1.867, "bond_order": 0.46, "charge": -0.87, "hydrogen_bonds_accepted": 2}, {"atoms": "Si2–H12", "group": "H", "length_ang": 1.493, "bond_order": 0.9, "charge": -0.2}, {"atoms": "Si2–H13", "group": "H", "length_ang": 1.488, "bond_order": 0.89, "charge": -0.2}]}], "barrier": {"at_25_C_kJ_per_mol": {"ωB97M-V": 120.2, "PBE0-D3(BJ)": 127.4, "r²SCAN-D4": 127.7, "LC-ωPBE-D3(BJ)": 140.9, "CCSD(T)": 139.0, "ωB97M-V in C-PCM": 116.5}, "range_over_the_methods_kJ_per_mol": 24.4, "that_range_as_percent_of_ωB97M-V's_barrier": 20, "by_ωB97M-V_it_runs": "from the separate reactants to saddle 3", "its_parts_by_ωB97M-V_kJ_per_mol": {"energy_in_a_vacuum": -12.2, "the_continuum": 67.6, "zero_point_energy": 0.0, "thermal_enthalpy": -7.0, "minus_T_times_entropy": 71.9}, "the_same_rise_by_the_structures'_B3LYP-D4_kJ_per_mol": 136.4}, "rates": [{"celsius": 25, "barrier_by_ωB97M-V_kJ_per_mol": 120.2, "log10_of_the_rate_per_second_with_1_mol_per_L_of_etchant": {"ωB97M-V": -8.3, "PBE0-D3(BJ)": -9.5, "r²SCAN-D4": -9.6, "LC-ωPBE-D3(BJ)": -11.9, "CCSD(T)": -11.6, "ωB97M-V in C-PCM": -7.6}, "log10_of_the_dilute_rate_constant_from_the_separate_reactants_by_ωB97M-V_L_per_mol_s": -8.3}, {"celsius": 80, "barrier_by_ωB97M-V_kJ_per_mol": 132.6, "log10_of_the_rate_per_second_with_1_mol_per_L_of_etchant": {"ωB97M-V": -6.8, "PBE0-D3(BJ)": -7.5, "r²SCAN-D4": -7.5, "LC-ωPBE-D3(BJ)": -9.5, "CCSD(T)": -9.5, "ωB97M-V in C-PCM": -5.8}}], "another_path": {"mechanism": "associative: the centre takes a new group, and the bond breaks afterwards", "points": ["the reactants' complex", "saddle 1", "intermediate 1", {"point": "saddle 4", "what": "Between the two ends of its descents, Si2–O7 forms, Si2–Si3 breaks and H21 moves from O7 to Si3.", "unstable_mode_per_cm": "1397i", "that_mode_mostly_changes": ["O7–H21", "Si3–H21"], "free_energy_at_25_C_kJ_per_mol": {"ωB97M-V": 131.3, "PBE0-D3(BJ)": 135.9, "r²SCAN-D4": 123.4, "LC-ωPBE-D3(BJ)": 148.1, "CCSD(T)": 144.2, "ωB97M-V in C-PCM": 125.4}, "energy_without_thermal_terms_by_ωB97M-V_kJ_per_mol": 76.4, "centre": "Si2", "centre's_charge": 0.9, "centre's_neighbours": [{"atoms": "Si2–Si3", "group": "SiH₃, which leaves", "length_ang": 3.668, "bond_order": 0.03, "charge": 0.06}, {"atoms": "Si2–Si1", "group": "SiH₃", "length_ang": 2.352, "bond_order": 0.98, "charge": 0.35, "angle_from_the_leaving_atom": 80}, {"atoms": "Si2–F4", "group": "F", "length_ang": 1.648, "bond_order": 0.59, "charge": -0.6, "hydrogen_bonds_accepted": 0, "angle_from_the_leaving_atom": 158}, {"atoms": "Si2–H12", "group": "H", "length_ang": 1.48, "bond_order": 0.92, "charge": -0.16, "angle_from_the_leaving_atom": 90}, {"atoms": "Si2–H13", "group": "H", "length_ang": 1.48, "bond_order": 0.92, "charge": -0.16, "angle_from_the_leaving_atom": 55}], "other_changing_bonds": [{"atoms": "Si3–H21", "length_ang": 1.791, "bond_order": 0.62}, {"atoms": "O7–H21", "length_ang": 1.318, "bond_order": 0.33}]}, "the products' complex"], "barrier_at_25_C_kJ_per_mol": {"ωB97M-V": 131.3, "PBE0-D3(BJ)": 135.9, "r²SCAN-D4": 123.4, "LC-ωPBE-D3(BJ)": 148.1, "CCSD(T)": 144.2, "ωB97M-V in C-PCM": 125.4}}, "net_reaction": {"about": "That bond's reaction with the neutral reagent, between separate molecules in the continuum with no explicit water, each at 1 mol/L but for water, which is pure. Against eight measured equilibria, ωB97M-V's net reactions are 28 kJ/mol (109%) too favourable for the four in which HF replaces a borate's OH, and 6 (47%) off on average for the rest. Against the NBS tables (Wagman et al., J. Phys. Chem. Ref. Data 11, Suppl. 2, 1982), ωB97M-V in SMD hydrates a lone HF 14 kJ/mol (43%) too weakly, and a water 4 kJ/mol (16%) too strongly, which by itself makes the side with HF too high.", "smiles": "F + [SiH3][SiH2][SiH3] >> F[SiH2][SiH3] + [SiH4]", "free_energy_at_25_C_kJ_per_mol": {"ωB97M-V": -104.9, "PBE0-D3(BJ)": -81.4, "r²SCAN-D4": -97.3, "LC-ωPBE-D3(BJ)": -89.7, "CCSD(T)": -98.3, "ωB97M-V in C-PCM": -106.2}, "energy_without_thermal_terms_by_ωB97M-V_kJ_per_mol": -98.1}, "other_saddles_or_held_points": {"about": "These are the structures' own B3LYP-D4 energies, with no thermal terms, above the reactants' complex. None is on the paths above.", "list": [{"between": ["intermediate 1", "an intermediate with the bond broken and a new group on the centre"], "is_a_saddle": true, "energy_kJ_per_mol": 94.0, "changing_bonds_ang": ["Si–Si 2.98"]}, {"between": ["the products' complex", "an intermediate with the bond broken and a new group on the centre"], "is_a_saddle": true, "energy_kJ_per_mol": 94.5, "changing_bonds_ang": ["Si–O 2.45", "Si–H 1.82", "O–H 1.27"]}, {"between": ["intermediate 2", "an intermediate with the bond broken and a new group on the centre"], "is_a_saddle": false, "energy_kJ_per_mol": 99.5, "changing_bonds_ang": ["Si–O 3.37"]}]}, "starts_in_the_search": 8821, "series": ["Si–SiH₃, with H or SiH₃ on the centre, in which what changes is the number of SiH₃ groups on the centre", "Si(SiH₃)–SiH₃, with H or OH on the centre, in which what changes is the number of OH groups on the centre", "Si(SiH₃)–SiH₃, with H or F on the centre, in which what changes is the number of F groups on the centre", "MH₂ with two M′H₃ groups, one of which leaves, in which what changes is the elements M and M′", "SiH₂(SiH₃)–SiH₃ with each etchant"], "structures_ang": {"the separate cluster": ["Si 0.111 -1.782 0.814", "Si -0.860 0.305 0.353", "Si 0.521 1.559 -1.073", "H 0.327 -2.533 -0.451", "H 1.427 -1.596 1.481", "H -0.759 -2.597 1.703", "H -2.189 0.105 -0.289", "H -1.071 1.049 1.626", "H -0.070 2.893 -1.359", "H 0.709 0.839 -2.360", "H 1.854 1.757 -0.445"], "the reactants' complex": ["Si -1.018 -1.825 -1.081", "Si -1.186 0.298 -2.064", "Si -1.995 1.896 -0.549", "F 0.665 0.439 0.168", "O 1.962 2.616 -0.426", "O -0.194 -0.007 2.561", "O 1.604 -2.172 2.661", "O 2.669 -1.208 0.228", "H -1.930 -2.787 -1.765", "H 0.356 -2.380 -1.189", "H -1.413 -1.798 0.350", "H 0.110 0.723 -2.654", "H -2.145 0.211 -3.209", "H -3.251 2.516 -1.061", "H -1.025 2.999 -0.326", "H -2.319 1.276 0.761", "H 1.296 3.312 -0.526", "H 1.437 1.800 -0.199", "H -1.124 -0.267 2.484", "H 0.091 0.197 1.623", "H 2.056 -1.943 1.818", "H 0.917 -1.472 2.734", "H 2.537 -1.847 -0.488", "H 1.899 -0.576 0.150"], "saddle 1": ["Si -0.151 -1.582 1.093", "Si -1.650 -1.385 -0.692", "Si -3.711 -1.015 0.474", "F 0.265 -1.717 -1.728", "O 0.174 2.351 -0.751", "O 1.922 2.378 1.355", "O 3.585 0.607 0.048", "O 1.633 0.439 -1.993", "H 0.511 -2.916 1.099", "H 0.914 -0.546 1.036", "H -0.815 -1.436 2.423", "H -1.621 -0.133 -1.493", "H -2.013 -2.618 -1.437", "H -3.676 0.212 1.333", "H -4.070 -2.129 1.409", "H -4.914 -0.841 -0.403", "H -0.691 1.970 -0.537", "H 0.652 1.635 -1.256", "H 1.236 2.439 0.642", "H 2.290 3.271 1.430", "H 3.046 1.238 0.585", "H 3.612 -0.206 0.575", "H 2.354 0.400 -1.327", "H 1.118 -0.416 -1.884"], "intermediate 1": ["Si -2.386 -1.817 -0.731", "Si -1.082 -0.580 -2.236", "Si -0.141 1.443 -1.517", "F 0.485 -1.554 -1.786", "O 1.277 -1.509 0.758", "O -0.612 -0.007 2.166", "O 3.126 0.451 1.116", "O 1.240 2.019 2.357", "H -1.711 -2.875 0.077", "H -3.515 -2.488 -1.443", "H -3.021 -0.881 0.246", "H -2.383 0.219 -2.624", "H -0.869 -1.064 -3.633", "H -0.153 2.438 -2.633", "H -0.994 2.031 -0.441", "H 1.255 1.421 -0.995", "H 0.996 -1.545 -0.188", "H 0.543 -1.047 1.224", "H -1.360 0.304 1.634", "H -0.022 0.780 2.268", "H 3.310 0.848 0.251", "H 2.501 -0.298 0.923", "H 1.987 1.517 1.941", "H 1.528 2.197 3.265"], "saddle 2": ["Si -0.610 0.981 -1.027", "Si -1.802 -0.202 0.617", "Si 1.288 1.839 1.969", "F -2.148 -1.680 -0.054", "O 0.195 -2.866 -1.340", "O -1.909 2.879 2.162", "O 2.118 -1.748 0.292", "O 0.395 -1.848 -3.890", "H -1.096 0.473 -2.344", "H 0.850 0.740 -0.958", "H -0.903 2.433 -0.968", "H -1.085 -0.524 1.866", "H -3.127 0.392 0.910", "H 2.360 2.370 1.021", "H 1.679 0.362 1.870", "H 2.045 2.116 3.269", "H 0.846 -2.447 -0.727", "H -0.674 -2.667 -0.955", "H -2.124 3.290 1.311", "H -0.960 2.578 2.053", "H 2.442 -2.384 0.948", "H 1.923 -0.941 0.811", "H -0.017 -0.971 -3.875", "H 0.312 -2.176 -2.962"], "intermediate 2": ["Si -0.258 0.937 1.767", "Si 1.295 2.048 0.401", "Si -2.532 1.278 -1.487", "F 0.989 3.649 0.870", "O 1.957 -2.172 1.344", "O -0.219 -1.030 -1.861", "O -0.317 -3.000 0.061", "O 1.826 -0.024 -0.357", "H -1.048 -0.082 1.035", "H 0.473 0.235 2.861", "H -1.199 1.893 2.412", "H 2.714 1.979 0.817", "H 1.043 2.200 -1.045", "H -1.995 2.378 -0.571", "H -3.251 2.199 -2.476", "H -3.759 0.930 -0.644", "H 1.129 -2.551 0.955", "H 1.723 -1.936 2.254", "H -0.090 -1.247 -2.798", "H -0.970 -0.342 -1.842", "H -0.336 -2.351 -0.684", "H -0.262 -3.871 -0.360", "H 1.123 -0.377 -0.960", "H 1.965 -0.743 0.310"], "saddle 3": ["Si 1.929 -0.176 -0.801", "Si 1.398 1.911 0.149", "Si -1.564 0.534 -2.659", "F 2.404 2.849 -0.887", "O 0.932 -1.391 2.695", "O -1.956 -0.119 0.334", "O -1.159 -2.474 1.317", "O 0.126 0.920 1.486", "H 2.935 -0.865 0.062", "H 0.762 -1.087 -0.911", "H 2.540 -0.041 -2.151", "H 2.102 2.296 1.395", "H 0.146 2.616 -0.204", "H -1.631 -0.613 -3.646", "H -2.461 1.548 -3.338", "H -0.197 1.102 -2.972", "H 1.758 -1.747 2.336", "H 0.210 -1.887 2.228", "H -1.852 0.148 -0.897", "H -2.818 0.238 0.602", "H -1.541 -1.625 0.948", "H -1.854 -2.844 1.881", "H -0.721 0.555 1.052", "H 0.511 0.152 1.980"], "the products' complex": ["Si -0.814 2.030 1.650", "Si 0.891 0.410 1.478", "Si 0.819 1.864 -2.347", "F 2.175 1.645 1.482", "O -0.341 -2.698 -2.009", "O 0.713 -3.248 0.548", "O -2.086 -0.926 -0.692", "O -0.392 -0.944 1.399", "H -1.675 2.035 0.431", "H -1.734 1.718 2.788", "H -0.354 3.435 1.850", "H 1.472 -0.184 2.718", "H 1.340 -0.049 0.135", "H 0.642 2.662 -3.588", "H 0.852 2.780 -1.182", "H 2.094 1.112 -2.431", "H 0.124 -2.969 -1.187", "H -0.998 -2.046 -1.676", "H 0.324 -2.405 0.915", "H 1.672 -3.143 0.644", "H -0.314 0.920 -2.208", "H -2.057 -0.028 -1.056", "H -0.867 -1.080 2.233", "H -1.487 -0.892 0.106"], "saddle 4": ["Si 1.419 1.407 -0.654", "Si -0.001 2.392 0.942", "Si -2.511 0.909 -1.283", "F 0.891 3.563 1.683", "O -0.123 -2.871 -1.138", "O 1.020 -1.383 1.951", "O -1.267 -1.172 0.652", "O 2.511 -2.489 -0.040", "H 0.890 0.128 -1.174", "H 1.609 2.357 -1.782", "H 2.740 1.166 -0.015", "H -0.426 1.482 2.029", "H -1.170 3.100 0.373", "H -3.546 1.894 -0.798", "H -1.606 1.781 -2.120", "H -3.273 0.145 -2.342", "H -0.590 -2.277 -0.490", "H 0.817 -2.802 -0.873", "H 0.126 -1.242 1.507", "H 1.246 -0.540 2.371", "H -1.766 -0.214 -0.103", "H -2.036 -1.522 1.130", "H 2.986 -1.800 -0.529", "H 2.060 -2.011 0.703"]}, "run_times": ["search by a learned potential (OrbMol-v2) plus a model of solvation (24 atoms): 664 s on 32 vCPUs (AMD EPYC).", "convergence of saddles, with the descents to their ends, by B3LYP-D4 in C-PCM water, in PySCF, 7 runs (24 atoms): 520 to 1,162 s each on 8 vCPUs (AMD EPYC, Intel Xeon).", "relaxation of the lowest candidates by B3LYP-D4 in C-PCM water, in PySCF, 5 runs (24 atoms): 50 to 350 s each on 8 vCPUs (AMD EPYC, Intel Xeon).", "vibrations by B3LYP-D4 in C-PCM water, in PySCF, 8 runs (24 atoms): 399 to 709 s each on 16 vCPUs (AMD EPYC, Intel Xeon).", "def2-TZVPD single points in PySCF, in four functionals in SMD water, and in ωB97M-V also in C-PCM and a vacuum, 16 runs (2 to 24 atoms): 11 to 643 s each on 4 vCPUs (AMD EPYC).", "search by a learned potential (OrbMol-v2) plus a model of solvation, 2 runs (11 to 13 atoms): 46 to 417 s each on 16 vCPUs (AMD EPYC).", "relaxation of the lowest candidates by B3LYP-D4 in C-PCM water, in PySCF, 5 runs (2 to 13 atoms): 12 to 125 s each on 4 vCPUs (AMD EPYC).", "vibrations by B3LYP-D4 in C-PCM water, in PySCF, 5 runs (2 to 13 atoms): 7 to 176 s each on 4 vCPUs (AMD EPYC).", "search by a learned potential (OrbMol-v2) plus a model of solvation, 3 runs (2 to 8 atoms): 11 to 25 s each on 4 vCPUs (AMD EPYC)."]}